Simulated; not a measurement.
{"material": "amorphous Si₇₃La₁₂Al₁₀B₅ oxide", "family": "silicate glasses and oxynitrides", "design": {"base": "Si", "second": "La", "second_percent": 12, "third": "Al", "third_percent": 10, "fourth": "B", "fourth_percent": 5, "nitrogen": 0}, "nominal_atomic_percent": {"Al": 3.49, "B": 1.75, "La": 4.19, "O": 65.1, "Si": 25.48}, "method": "One cell of this glass, which learned potentials quenched from the melt and DFT then relaxed. One cell's values scatter about the glass's. Springs kept the hot anions from pairing. So fast a quench leaves more disorder than a real glass has, and the composition may really crystallise or unmix. VASP then calculated the cells in r²SCAN+rVV10 at one k-point, without spin. A cell counts as relaxed if no force is over 0.15 eV/Å. A learned potential proposes how the ions follow a strain or a field, and directions in which it slides are pinned. That can leave one cell's modulus a fifth too high. The moduli are Voigt's averages, an upper bound. Neighbours are counted within 1.32 times the cation's usual distance to its three nearest anions, and their means are over the cations. The mean bond length averages each kind of bond's median. The formation energy is from the elements' crystals and molecules, whose runs had their own cutoff and k-meshes, with no correction. The electrons' responses are plain r²SCAN's. The spectrum is of independent electrons on a finer mesh, with the empty bands raised by HSE06's shift. Tauc's line is fitted where α is 30,000 to 200,000 per cm, and no gap is given where it ends well below the cells' lowest transitions. The index is at 633 nm, from ε∞ in a finite field, with that spectrum's dispersion.", "check_against_measurements": {"summary": "Against measurements on dense films and bulk glasses of oxides and oxynitrides, this method's mean error, and its root-mean-square error in a change, were: density 1% low and 5% (45 cases); Young's modulus 18% low and 21% (29 cases); index 1% high and 3% (34 cases); dielectric constant κ 3% low and 37% (76 cases); Tauc gap 13% low and 23% (31 cases, and 1 with no value). Over amorphous materials of all sorts, they were 1% high and 2% for 50 bond lengths, and 1% high and 13% for 53 coordination numbers. No formation energy or thermal conductivity was compared.", "properties": {"density": {"bar": "met", "least_change_taken_as_resolved": "12%"}, "Young's modulus": {"bar": "missed, with an error in a change of 21% (23% among films), against a bar of 11% and 64% for predicting no change", "least_change_taken_as_resolved": "26%"}, "refractive index": {"bar": "missed, with an error in a change of 4.1% among films, against a bar of 3.5% and 19% for predicting no change", "least_change_taken_as_resolved": "7%"}, "dielectric constant κ": {"bar": "missed, with an error in a change of 37% (45% among films), against a bar of 15% and 90% for predicting no change", "least_change_taken_as_resolved": "57%"}, "Tauc gap": {"bar": "missed, with an error in a change of 23%, against a bar of 9% and 39% for predicting no change", "least_change_taken_as_resolved": "26%"}, "mean bond length": {"bar": "missed, with an error in a change of 2.7% among films, against a bar of 2% and 22% for predicting no change", "least_change_taken_as_resolved": "4%"}, "mean coordination number": {"bar": "missed, with an error in a change of 13% (15% among films), against a bar of 10% and 69% for predicting no change", "least_change_taken_as_resolved": "17%"}}}, "atoms_in_the_cell": {"Al": 4, "B": 2, "La": 4, "O": 67, "Si": 26}, "density_g_per_cm3": 2.773, "youngs_modulus_gpa": 65.007, "mean_coordination": 4.167, "mean_bond_length_angstrom": 1.766, "formation_energy_ev_per_atom": -3.076, "bulk_modulus_gpa": 42.487, "shear_modulus_gpa": 26.108, "failures": [], "structure_from_the_learned_potential": {"cubic_cell_side_angstrom": 11.403, "positions_angstrom": {"Al": [[11.318, 0.531, 1.627], [4.566, 7.011, 1.673], [8.778, 1.798, 5.991], [10.449, 3.113, 9.393]], "B": [[9.67, 9.596, 6.154], [3.431, 6.041, 5.982]], "La": [[6.63, 9.407, 11.372], [2.651, 1.879, 9.296], [1.198, 11.271, 5.327], [6.787, 1.459, 9.534]], "O": [[0.539, 4.134, 6.45], [0.698, 10.758, 7.377], [0.627, 7.549, 1.53], [7.876, 8.462, 1.502], [0.629, 2.119, 1.52], [4.218, 0.443, 8.375], [6.306, 7.762, 8.033], [9.118, 5.641, 5.923], [1.878, 10.199, 9.547], [9.83, 3.63, 1.495], [2.47, 8.83, 0.267], [7.609, 7.097, 10.156], [9.161, 9.941, 3.186], [7.901, 0.812, 7.258], [9.867, 0.594, 0.689], [0.524, 10.34, 1.208], [4.83, 4.073, 0.853], [11.391, 6.463, 7.628], [8.044, 3.294, 6.417], [6.721, 9.515, 3.582], [2.218, 9.236, 2.85], [6.494, 4.758, 10.447], [11.378, 3.542, 10.785], [8.119, 5.625, 0.918], [6.383, 10.467, 8.388], [6.701, 5.603, 5.064], [11.175, 8.747, 8.898], [10.533, 1.868, 6.127], [4.359, 9.586, 9.913], [5.708, 6.922, 0.332], [8.4, 9.675, 6.668], [2.077, 6.171, 6.038], [10.495, 8.551, 6.369], [8.535, 0.939, 4.464], [2.977, 6.355, 1.592], [4.181, 6.587, 7.006], [9.0, 7.501, 8.164], [8.409, 7.484, 4.041], [10.209, 10.599, 5.406], [11.016, 0.385, 3.396], [3.662, 11.132, 1.788], [4.847, 2.927, 9.727], [5.391, 3.84, 3.489], [3.867, 5.335, 10.175], [5.448, 6.423, 3.005], [6.142, 10.775, 5.831], [2.749, 7.608, 9.326], [4.012, 5.376, 4.98], [5.631, 0.255, 11.309], [7.244, 3.308, 1.707], [2.003, 5.113, 8.462], [1.754, 1.777, 6.3], [0.755, 4.814, 1.619], [9.707, 4.216, 8.267], [9.216, 1.888, 9.841], [7.445, 5.412, 7.941], [0.382, 2.406, 8.434], [5.098, 1.765, 1.935], [3.202, 1.407, 11.324], [1.406, 6.068, 10.879], [4.224, 10.107, 4.17], [10.845, 11.222, 9.723], [4.696, 8.779, 1.828], [8.607, 4.924, 3.397], [4.225, 9.257, 7.388], [5.577, 8.218, 5.501], [8.17, 11.011, 10.329]], "Si": [[1.463, 6.174, 1.111], [11.386, 3.498, 1.001], [4.716, 10.353, 8.478], [8.477, 4.362, 1.891], [5.076, 7.906, 6.999], [9.605, 11.255, 3.994], [1.118, 5.46, 7.125], [6.996, 6.074, 11.273], [4.957, 4.247, 10.64], [5.648, 3.258, 2.016], [8.061, 8.745, 3.051], [5.399, 5.325, 4.138], [0.387, 10.25, 8.856], [8.224, 5.946, 4.587], [4.383, 0.814, 0.825], [0.417, 2.552, 6.804], [2.497, 6.04, 9.717], [10.517, 7.772, 7.793], [8.63, 4.6, 7.13], [2.817, 9.015, 10.132], [1.339, 9.012, 1.458], [3.742, 9.784, 2.629], [7.581, 6.889, 8.535], [7.257, 10.777, 6.996], [5.671, 9.655, 4.758], [9.56, 0.414, 10.552]]}}, "structure_relaxed_by_dft": {"cubic_cell_side_angstrom": 11.421, "positions_angstrom": {"Al": [[11.332, 0.537, 1.624], [4.595, 7.012, 1.668], [8.803, 1.787, 6.004], [10.424, 3.139, 9.438]], "B": [[9.697, 9.597, 6.16], [3.431, 6.054, 5.987]], "La": [[6.647, 9.424, 11.39], [2.672, 1.897, 9.25], [1.168, 11.361, 5.359], [6.785, 1.447, 9.526]], "O": [[0.507, 4.143, 6.498], [0.641, 10.778, 7.398], [0.644, 7.561, 1.525], [7.891, 8.463, 1.501], [0.621, 2.126, 1.485], [4.247, 0.436, 8.389], [6.318, 7.773, 8.033], [9.119, 5.659, 5.937], [1.872, 10.202, 9.541], [9.844, 3.63, 1.562], [2.477, 8.848, 0.253], [7.629, 7.1, 10.157], [9.194, 9.94, 3.189], [7.93, 0.801, 7.264], [9.864, 0.588, 0.709], [0.53, 10.364, 1.212], [4.846, 4.101, 0.851], [11.419, 6.477, 7.674], [8.076, 3.293, 6.412], [6.749, 9.541, 3.579], [2.24, 9.255, 2.832], [6.527, 4.764, 10.463], [11.315, 3.619, 10.828], [8.156, 5.624, 0.909], [6.406, 10.472, 8.399], [6.693, 5.611, 5.084], [11.16, 8.768, 8.926], [10.567, 1.85, 6.153], [4.369, 9.595, 9.921], [5.734, 6.929, 0.326], [8.423, 9.68, 6.675], [2.073, 6.164, 6.063], [10.516, 8.549, 6.382], [8.557, 0.927, 4.482], [3.0, 6.369, 1.592], [4.185, 6.603, 7.007], [9.01, 7.492, 8.156], [8.402, 7.504, 4.063], [10.23, 10.599, 5.401], [11.027, 0.395, 3.392], [3.69, 11.135, 1.75], [4.882, 2.929, 9.751], [5.383, 3.827, 3.506], [3.905, 5.35, 10.171], [5.49, 6.391, 2.978], [6.163, 10.782, 5.841], [2.758, 7.615, 9.33], [4.01, 5.41, 4.967], [5.634, 0.252, 11.295], [7.244, 3.325, 1.726], [2.02, 5.108, 8.482], [1.768, 1.806, 6.429], [0.761, 4.828, 1.634], [9.691, 4.228, 8.295], [9.206, 1.894, 9.878], [7.433, 5.415, 7.937], [0.343, 2.421, 8.499], [5.082, 1.78, 1.894], [3.195, 1.399, 11.293], [1.44, 6.061, 10.903], [4.255, 10.129, 4.149], [10.85, 11.242, 9.763], [4.719, 8.775, 1.831], [8.591, 4.947, 3.413], [4.241, 9.27, 7.391], [5.582, 8.231, 5.492], [8.174, 11.023, 10.351]], "Si": [[1.48, 6.182, 1.119], [11.385, 3.523, 1.019], [4.74, 10.357, 8.488], [8.484, 4.373, 1.911], [5.088, 7.915, 6.995], [9.624, 11.262, 3.994], [1.115, 5.467, 7.157], [7.028, 6.084, 11.288], [4.987, 4.261, 10.653], [5.643, 3.267, 2.02], [8.081, 8.755, 3.052], [5.402, 5.324, 4.14], [0.364, 10.269, 8.882], [8.216, 5.967, 4.606], [4.38, 0.816, 0.782], [0.399, 2.567, 6.872], [2.522, 6.046, 9.73], [10.531, 7.78, 7.812], [8.632, 4.609, 7.136], [2.82, 9.027, 10.132], [1.347, 9.031, 1.447], [3.764, 9.799, 2.612], [7.588, 6.893, 8.536], [7.282, 10.781, 7.005], [5.694, 9.672, 4.754], [9.56, 0.417, 10.583]]}}, "run_times": ["melt and quench on the learned potential PET-MAD-S 1.6 (with VASP's single points, to correct its pressure), 6 runs (98 to 103 atoms): 6,355 to 7,536 s each on 4 vCPUs (AMD EPYC).", "r²SCAN+rVV10 relaxation in VASP, 6 runs (98 to 103 atoms): 402 to 936 s each on 16 vCPUs (AMD EPYC, Intel Xeon).", "r²SCAN response to a field in VASP, 4 runs (98 to 100 atoms): 1,456 to 2,805 s each on 16 vCPUs (AMD EPYC, Intel Xeon).", "r²SCAN+rVV10 force constants in VASP, 4 runs (98 to 100 atoms): 565 to 857 s each on 16 vCPUs (AMD EPYC, Intel Xeon).", "r²SCAN+rVV10 elastic constants in VASP, 6 runs (98 to 103 atoms): 1,068 to 1,400 s each on 16 vCPUs (AMD EPYC, Intel Xeon).", "HSE06 levels in VASP, 4 runs (98 to 100 atoms): 184 to 260 s each on 16 vCPUs (AMD EPYC, Intel Xeon).", "r²SCAN optical spectrum in VASP, 4 runs (98 to 100 atoms): 599 to 1,421 s each on 16 vCPUs (AMD EPYC, Intel Xeon).", "r²SCAN response to a field in VASP (again, by damped steps, as the Born charges had missed their sum rule) (98 atoms): 1,667 s on 16 vCPUs (Intel Xeon)."]}